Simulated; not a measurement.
{"formula": "Hf2Fe12P7", "space_group": "P-6", "property": "surface energy and work function", "of": {"face": "(1 1 -2 0)", "terminations": ["P, with Fe at 0.63 Å beneath it as cut", "Fe, with Fe2P at 0.44 Å beneath it as cut"]}, "method": {"name": "r²SCAN on a slab", "program": "dft", "known_error": "In our r²SCAN tests on four faces of Fe and Ni, work functions were 0.25 to 1.0 eV too low, and Fe's mean surface energy matched measurement; other magnets' are untested."}, "notes": ["The slab was started in the crystal's magnetic order, and no other was tried at the face.", "The surface stress is rough: in our test on one face of a metal, it went from 0.8 to 1.9 N/m with the mesh and the thickness.", "The moments are sizes, for each element's outermost atoms, however deep those lie. Each is within a sphere whose radius is about 0.4 of its atom's shortest bond, so a change in that bond at the face changes the value by that alone.", "The cut breaks 19.9 Fe–Fe (2.40 to 2.88 Å), 19.9 Fe–P (2.16 to 2.46 Å), 18.1 Hf–Fe (2.91 to 3.14 Å) and 7.2 Hf–P (2.74 to 2.77 Å) bonds per nm², for the two new faces together.", "The slab's two sides differ, so its energy and stress are their means, and any pair of numbers is in the order of the terminations.", "The slab is bare and stoichiometric. A learned potential (PET-OMat) chose its cut and starting positions, from which r²SCAN relaxed it, with its middle held. A reconstruction may have been missed, and no other thickness was tried.", "The values leave out spin–orbit coupling.", "The remaining notes are on the crystal's structure and ground state.", "r²SCAN puts the magnetic metals Cr, Fe and Co too low in energy beside many of their compounds, so one that has been made can seem unstable, most of all where that element is among its competing phases.", "r²SCAN can give a metal moments that are too large, or that the real one lacks, and can choose the wrong order."], "caution": "Some of these results are doubtful; see the notes after them.", "structure": {"cell": {"a": 8.82, "c": 3.616}, "sites": [["Hf", "1a", 0, 0, 0], ["Hf", "1d", "1/3", "2/3", 0.5], ["Fe", "3j", 0.0934, 0.3938, 0], ["Fe", "3j", 0.3848, 0.2113, 0], ["Fe", "3k", 0.0522, 0.7694, 0.5], ["Fe", "3k", 0.5448, 0.1164, 0.5], ["P", "1e", "2/3", "1/3", 0], ["P", "3j", 0.0857, 0.6364, 0], ["P", "3k", 0.2562, 0.043, 0.5]], "relaxed_in": "r²SCAN", "starting_structure": "a calculated one from the Materials Cloud three-dimensional crystals database, as copied in the data set Massive Atomic Diversity", "slab": {"atoms": 63, "thickness_A": 13.2, "surface_cell": {"a": 3.62, "b": 15.28, "gamma": 90.0}}}, "values": {"mean_surface_energy_J_per_m2": 2.11, "work_function_eV": [4.0, 4.19], "mean_tensile_surface_stress_averaged_over_directions_N_per_m": -0.3, "outer_atoms_move_out_from_slab_middle_A": [{"P": -0.03}, {"Fe": 0.18}], "moment_within_spheres_of_topmost_atoms_μB": [{"Fe": 2.77}, {"Fe": 2.55}], "their_moment_within_spheres_in_the_crystal_μB": [{"Fe": 2.3}, {"Fe": 0.9}]}, "ground_state": {"method": "r²SCAN", "program": "dft", "energy_above_hull_meV_per_atom": 8, "magnetic_order": "ferrimagnetic", "kind_of_order_is_decided_in_this_method": false}, "notes_on_the_results": {"notes": ["Those differ slightly, which adds to the error of any difference between the runs, and can by itself fail a check.", "Another cut of this face, which the learned potential puts about as low or lower, wasn't calculated to the end or failed a check.", "The remaining notes are on the crystal's structure and ground state.", "The magnetic order is undecided, since the lowest states are too close to rank with confidence."]}, "run_times": {"this_property": ["The learned potential PET-OMat, first guess at the structure, which DFT may not use (21 atoms): 8 s on 4 vCPUs (AMD EPYC).", "The learned potential PET-OMat, screening and relaxations of candidate slabs, 5 runs: from 39 s (at most 96 atoms, 1 face) to 2.8 min (at most 96 atoms, 8 faces) on 16 vCPUs (AMD EPYC), summing to 7.6 min.", "r²SCAN relaxation in a fixed cell (42 atoms, 50 k-points, spin-polarised, cell with vacuum, 15 steps): 3.5 h on 16 vCPUs (Intel Xeon).", "r²SCAN single point, 7 runs (spin-polarised): from 57 s (21 atoms, 882 k-points) to 13 min (63 atoms, 60 k-points, cell with vacuum) on 16 vCPUs, summing to 42 min.", "r²SCAN relaxation in a fixed cell, 3 runs (63 atoms, spin-polarised, cell with vacuum): from 5.8 min (25 k-points, 7 steps) to 19 min (30 k-points, 9 steps) on 16 vCPUs, summing to 31 min.", "Together these used 78 vCPU-hours.", "These runs were for 4 cuts of its faces together."]}}